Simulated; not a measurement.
{"formula": "Rb2S2", "space_group": "Immm", "property": "spin–orbit splittings at the band edges", "method": {"name": "r²SCAN with spin–orbit coupling", "program": "dft", "known_error": "In our tests on 11 semiconductors with no atom heavier than tellurium, r²SCAN's split-off energies were typically 5% under the measured ones (in Carrier and Wei, arXiv:cond-mat/0403409), while its gaps are usually too narrow, and its spin splittings have had only one test against measurement (Sakano et al., arXiv:1205.3005)."}, "notes": ["The bands, and so the gap, were made self-consistent with spin–orbit coupling, with no atom moved.", "The crystal has an inversion, which with time reversal keeps every level twofold, so no band's spins are split.", "Coordinates of k are in the reciprocal axes of the conventional cell.", "The remaining notes are on the crystal's structure and ground state.", "A real form can lie above another if it is made at high pressure or temperature. DFT can also misrank two forms, as r²SCAN puts rutile above anatase, and hcp Co above bcc.", "The gap in r²SCAN+rVV10 is typically 20 to 30% too narrow, by our tests."], "structure": {"cell": {"a": 4.942, "b": 6.856, "c": 8.585}, "sites": [["Rb", "4i", 0, 0, 0.2729], ["S", "4g", 0, 0.3453, 0]], "relaxed_in": "r²SCAN+rVV10", "starting_structure": "a calculated one from the Materials Project"}, "values": {"r²SCAN_gap_without_the_coupling_eV": 2.02, "r²SCAN_gap_with_the_coupling_eV": 2.01, "valence_top_at": "zone-boundary point k = (0, 0, 1)", "conduction_bottom_at": "near k = (0, 0.47, 0)", "valence_spin_splitting_meV": 0, "valence_spin_splitting_coefficient_α_eV_Å": 0, "conduction_spin_splitting_meV": 0, "conduction_spin_splitting_coefficient_α_eV_Å": 0}, "ground_state": {"method": "r²SCAN+rVV10", "program": "dft", "energy_above_hull_meV_per_atom": 15, "magnetic_order": "none"}, "notes_on_the_results": {"notes": ["Without the coupling, neither edge is a threefold level that lies clear of the other bands, so no split-off energy is given.", "The remaining notes are on the crystal's structure and ground state.", "The crystal lies 15 meV per atom above another structure of this formula, one built by analogy with a form of RbTe, in space group Pbam."]}, "run_times": {"this_property": ["r²SCAN single point, 2 runs (4 atoms): 5 s (72 k-points) and 7 s (288 k-points) on 4 vCPUs (AMD EPYC).", "r²SCAN single point with band energies, 2 runs (4 atoms, 72 k-points): 5 s (bands at 22 k-points) and 8 s (bands at 77 k-points) on 4 vCPUs (AMD EPYC).", "r²SCAN+SOC single point with band energies (4 atoms, 72 k-points, with a search for the band edges over many further k-points): 7 s on 16 vCPUs (AMD EPYC).", "Together these used 3.5 vCPU-minutes."]}}